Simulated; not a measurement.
{"formula": "TiPt5Al", "space_group": "P4/mmm", "property": "orbital make-up of the electronic states", "method": {"name": "r²SCAN, with Löwdin's projections of the states", "program": "our DFT code", "known_error": "In our tests on 61 crystals, our DFT code and VASP agreed within 0.05 eV on a centre and 1 point on a share nine times in ten, but another choice of orbitals often changes a share by 10 to 60% of itself, and typically moves a centre by 0.1 eV, or by 0.3 for an early metal's d and 0.7 for a metal's p."}, "notes": ["Our DFT code projects the states on free atoms' orbitals, made orthogonal by Löwdin's method, and our own script averages over energy, so counts and shares are approximate.", "A shell's centre is the mean energy of the middle 80% of its filled states, over all its element's atoms, and its marks are the means around their 10% and 90% points. Its count includes its share of the bonds, so a formally empty shell has one too.", "Energies are from the Fermi level, and states are counted down to −12 eV, or −17 for Ti 3d and Al 3p. A shell may have gaps between its marks, so its centre is a mean and needn't be a level. Weight in a distant band can pull a mark far out, and the centre too.", "Densities of states are of both spins, and are converged to about 5%, except beside narrow peaks and in dips. Those at the Fermi level are averaged over about 0.1 eV, so beside a steep edge they take in its tail.", "The rest of the states lies in shells that aren't named, such as most elements' outer s, or in no orbital, as between the atoms. Most metals' empty p shells aren't projected on, so their neighbours' counts and shares take in part of that weight.", "These states are calculated without spin–orbit coupling, which would split Pt 5d."], "values": {"filled_shells": {"Ti 3d": {"electrons_per_atom": 2.7, "centre_eV": -2.84, "lower_mark_eV": -5.7, "upper_mark_eV": -0.7}, "Pt 5d": {"electrons_per_atom": 9.0, "centre_eV": -3.44, "lower_mark_eV": -5.7, "upper_mark_eV": -1.2}, "Al 3p": {"electrons_per_atom": 2.3, "centre_eV": -3.87, "lower_mark_eV": -7.2, "upper_mark_eV": -0.9}}, "states_at_the_fermi_level_per_eV_per_atom": 0.33, "mean_states_per_eV_per_atom_in_ranges_from_the_fermi_level": {"−1.5 to 0 eV": 0.78, "−0.3 to 0 eV": 0.48, "0 to 0.3 eV": 0.22, "0 to 1.5 eV": 0.51}, "shares_at_the_fermi_level_percent": {"Pt 5d": 69, "Ti 3d": 11, "Al 3p": 5, "the rest": 15}, "states_at_the_fermi_level_per_eV_per_atom_of_its_element": {"Ti 3d": 0.25, "Pt 5d": 0.32, "Al 3p": 0.11}}, "structure": {"cell": {"a": 3.938, "c": 7.023}, "sites": [["Ti", "1a", 0, 0, 0], ["Pt", "1c", 0.5, 0.5, 0], ["Pt", "4i", 0, 0.5, 0.2767], ["Al", "1d", 0.5, 0.5, 0.5]], "relaxed_in": "r²SCAN", "starting_structure": "a calculated one from the Alexandria database"}, "ground_state": {"method": "r²SCAN", "program": "our DFT code", "energy_above_hull_meV_per_atom": 20, "magnetic_order": "none"}, "notes_on_the_results": {"notes": ["Within 1.5 eV of the Fermi level the density of states, per eV and atom and averaged over about 0.1 eV, is highest (1.48) at +1.35 eV. Within 1.5 eV of the Fermi level it is lowest (0.095) at +0.60 eV."]}, "run_times": {"this_property": ["Our DFT code, r²SCAN single point with density of states (7 atoms, 405 k-points, 2,890-point k-mesh for the density of states): 35 s on 4 vCPUs (AMD EPYC)."]}}